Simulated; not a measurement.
{"formula": "Sr3Zn4Ge2", "space_group": "C2/m", "property": "Bader charges", "method": {"name": "r²SCAN, with Bader's analysis of the density", "program": "our DFT code", "known_error": "In our tests on over 100 crystals, our DFT code's and VASP's mean charges of an element differed by 0.01 e in the median, and by about 0.3 e at most, in perchlorates, where our DFT code's match a calculation with all the electrons."}, "notes": ["Sites are numbered by element in the order of the structure's list, and are given only where an element's atoms differ by 0.05 e or more.", "A Bader charge is not an oxidation state: in a salt it's usually smaller, and in an alloy it also counts how the atoms share the space.", "Our own script averages the atoms' charges, and gives any maximum of the density on a bond between two like atoms of a non-metal or metalloid to those atoms.", "Electrons between the atoms, as in an electride, count as an atom's unless the density has a maximum there."], "values": {"mean_charges_e": {"Sr": 1.38, "Zn": -0.4, "Ge": -1.27}, "charges_of_unlike_sites_e": {"Zn1": -0.34, "Zn2": -0.47}, "mean_basin_volumes_Å3": {"Sr": 20.2, "Zn": 24.0, "Ge": 32.4}}, "structure": {"cell": {"a": 11.714, "b": 4.371, "c": 8.828, "beta": 101.79}, "sites": [["Sr", "2a", 0, 0, 0], ["Sr", "4i", 0.332, 0, 0.3385], ["Zn", "4i", 0.0512, 0, 0.3847], ["Zn", "4i", 0.2767, 0, 0.9386], ["Ge", "4i", 0.3903, 0, 0.7255]], "relaxed_in": "r²SCAN", "starting_structure": "a calculated one from the Alexandria database"}, "ground_state": {"method": "r²SCAN", "program": "our DFT code", "energy_above_hull_meV_per_atom": 29, "magnetic_order": "none"}, "run_times": {"this_property": ["Our DFT code, r²SCAN single point with Bader charges (9 atoms, 450 k-points): 18 s on 16 vCPUs (AMD EPYC)."]}}